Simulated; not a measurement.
{"formula": "WPd6Cu5", "space_group": "Cmmm", "property": "Bader charges", "method": {"name": "r²SCAN, with Bader's analysis of the density", "program": "our DFT code", "known_error": "In our tests on over 100 crystals, our DFT code's and VASP's mean charges of an element differed by 0.01 e in the median, and by about 0.3 e at most, in perchlorates, where our DFT code's match a calculation with all the electrons."}, "notes": ["Sites are numbered by element in the order of the structure's list, and are given only where an element's atoms differ by 0.05 e or more.", "A Bader charge is not an oxidation state: in a salt it's usually smaller, and in an alloy it also counts how the atoms share the space.", "Our own script averages the atoms' charges, and gives any maximum of the density on a bond between two like atoms of a non-metal or metalloid to those atoms.", "Electrons between the atoms, as in an electride, count as an atom's unless the density has a maximum there.", "The values leave out spin–orbit coupling."], "values": {"mean_charges_e": {"W": 1.15, "Pd": -0.35, "Cu": 0.19}, "charges_of_unlike_sites_e": {"Pd1": -0.38, "Pd2": -0.33}, "mean_basin_volumes_Å3": {"W": 13.5, "Pd": 15.5, "Cu": 11.2}}, "structure": {"cell": {"a": 3.93, "b": 11.766, "c": 7.05}, "sites": [["W", "2a", 0, 0, 0], ["Pd", "4l", 0, 0.5, 0.2489], ["Pd", "8n", 0, 0.1662, 0.2496], ["Cu", "2d", 0, 0, 0.5], ["Cu", "4i", 0, 0.3343, 0], ["Cu", "4j", 0, 0.3342, 0.5]], "relaxed_in": "r²SCAN", "starting_structure": "a calculated one from the Alexandria database"}, "ground_state": {"method": "r²SCAN", "program": "our DFT code", "energy_above_hull_meV_per_atom": 38, "magnetic_order": "none"}, "run_times": {"this_property": ["Our DFT code, r²SCAN single point with Bader charges (12 atoms, 540 k-points): 1.8 min on 4 vCPUs (Intel Xeon)."]}}